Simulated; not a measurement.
{"formula": "Ga2Si2O7", "space_group": "P2_1/c", "property": "effective masses", "method": {"name": "r²SCAN without spin–orbit coupling or phonons, as the bare bands' conductivity masses, averaged over each edge's carriers at 300 K", "program": "The DFT code and BoltzTraP2 26.3.1"}, "notes": ["A carrier's mass is the harmonic mean over directions.", "The distance to the next band is the least at one k-point, among the states within 0.1 eV of the edge.", "Coordinates of k are in the reciprocal axes of the conventional cell.", "The remaining notes are on the crystal's structure and ground state.", "The gap in r²SCAN is typically 20 to 30% too narrow, by our tests."], "caution": "Some of these results are doubtful; see the notes after them.", "values": {"electron_mass_mₑ": 0.41, "electron_masses_by_direction_mₑ": {"at 9° from the normal to the ab plane": 0.39, "along b": 0.4, "at 9° from a": 0.45}, "electron_density_of_states_mass_mₑ": 0.41, "effective_density_of_conduction_states_at_300_K_per_cm3": 6.5e+18, "conduction_bottom_at": "Γ", "distance_to_the_next_conduction_band_eV": 1.8, "hole_mass_mₑ": 6.5, "hole_masses_by_direction_mₑ": {"at 18° from the normal to the bc plane": 4.5, "at 18° from c": 6.5, "along b": 11}, "hole_density_of_states_mass_mₑ": 16, "effective_density_of_valence_states_at_300_K_per_cm3": 1.6e+21, "valence_top_at": "near k = (0.44, 0.39, 0.24)", "distance_to_the_next_valence_band_eV": 0.0}, "structure": {"cell": {"a": 4.739, "b": 9.414, "c": 5.525, "beta": 102.29}, "sites": [["Ga", "4e", 0.3487, 0.1823, 0.6462], ["Si", "4e", 0.1519, 0.6014, 0.332], ["O", "2a", 0, 0, 0], ["O", "4e", 0.103, 0.2091, 0.3102], ["O", "4e", 0.2991, 0.5085, 0.1505], ["O", "4e", 0.4043, 0.7018, 0.5019]], "relaxed_in": "r²SCAN", "starting_structure": "a calculated one from the Alexandria database"}, "ground_state": {"method": "r²SCAN", "program": "dft", "energy_above_hull_meV_per_atom": 32, "magnetic_order": "none"}, "notes_on_the_results": {"notes": ["The remaining notes are on the crystal's structure and ground state.", "Learned potentials relaxed some other structures of this formula and put them higher, and DFT didn't calculate them, so one may still be lower."], "on_the_method": {"known_error": "We have no test on bands as narrow as its holes', whose masses depend strongly on the functional, and whose real carriers often hop as small polarons, while in our tests the electrons' masses of 12 semiconductors were 8% off HSE06's."}}, "run_times": {"this_property": ["r²SCAN single point with band energies, 6 runs (22 atoms, 40 k-points): from 9 s (bands at 46 k-points) to 43 s (bands at 320 k-points) on 16 vCPUs, summing to 2.6 min.", "r²SCAN single point with band energies (22 atoms, 40 k-points, bands at 1 k-point): 14 s on 4 vCPUs (Intel Xeon).", "BoltzTraP2, band interpolation and Boltzmann transport (22 atoms, 7 bands, 628 irreducible k-points): 28 s on 4 vCPUs (AMD EPYC).", "Together these used 44 vCPU-minutes."]}}